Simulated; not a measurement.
{"formula": "Pt5Ge", "space_group": "P-1", "property": "orbital make-up of the electronic states", "method": {"name": "r²SCAN, with Löwdin's projections of the states", "program": "our DFT code", "known_error": "In our tests on 61 crystals, our DFT code and VASP agreed within 0.05 eV on a centre and 1 point on a share nine times in ten, but another choice of orbitals often changes a share by 10 to 60% of itself, and typically moves a centre by 0.1 eV, or by 0.3 for an early metal's d and 0.7 for a metal's p."}, "notes": ["Our DFT code projects the states on free atoms' orbitals, made orthogonal by Löwdin's method, and our own script averages over energy, so counts and shares are approximate.", "A shell's centre is the mean energy of the middle 80% of its filled states, over all its element's atoms, and its marks are the means around their 10% and 90% points. Its count includes its share of the bonds, so a formally empty shell has one too.", "Energies are from the Fermi level, and states are counted down to −12 eV, or −17 for Ge 4s and Ge 4p. A shell may have gaps between its marks, so its centre is a mean and needn't be a level. Weight in a distant band can pull a mark far out, and the centre too.", "Densities of states are of both spins, and are converged to about 5%, except beside narrow peaks and in dips. Those at the Fermi level are averaged over about 0.1 eV, so beside a steep edge they take in its tail.", "The rest of the states lies in shells that aren't named, such as most elements' outer s, or in no orbital, as between the atoms. Most metals' empty p shells aren't projected on, so their neighbours' counts and shares take in part of that weight.", "These states are calculated without spin–orbit coupling, which would split Pt 5d."], "caution": "The crystal's structure or ground state is in some doubt; see the notes after the results.", "structure": {"cell": {"a": 4.382, "b": 4.774, "c": 5.472, "alpha": 116.02, "beta": 97.06, "gamma": 108.95}, "sites": [["Pt", "1a", 0, 0, 0], ["Pt", "2i", 0.322, 0.6281, 0.684], ["Pt", "2i", 0.3296, 0.7113, 0.2095], ["Ge", "1b", 0, 0, 0.5]], "relaxed_in": "r²SCAN", "starting_structure": "a calculated one from the Alexandria database"}, "values": {"filled_shells": {"Pt 5d": {"electrons_per_atom": 9.0, "centre_eV": -3.34, "lower_mark_eV": -6.0, "upper_mark_eV": -0.9}, "Ge 4s": {"electrons_per_atom": 1.4, "centre_eV": -9.74, "lower_mark_eV": -11.3, "upper_mark_eV": -2.3}, "Ge 4p": {"electrons_per_atom": 2.7, "centre_eV": -5.29, "lower_mark_eV": -7.7, "upper_mark_eV": -1.8}}, "states_at_the_fermi_level_per_eV_per_atom": 0.78, "mean_states_per_eV_per_atom_in_ranges_from_the_fermi_level": {"−1.5 to 0 eV": 1.14, "−0.3 to 0 eV": 0.83, "0 to 0.3 eV": 0.68, "0 to 1.5 eV": 0.43}, "shares_at_the_fermi_level_percent": {"Pt 5d": 84, "Ge 4p": 4, "Ge 4s": 3, "the rest": 9}, "states_at_the_fermi_level_per_eV_per_atom_of_its_element": {"Pt 5d": 0.79, "Ge 4s": 0.14, "Ge 4p": 0.17}}, "ground_state": {"method": "r²SCAN", "program": "our DFT code", "energy_above_hull_meV_per_atom": 75, "magnetic_order": "none"}, "notes_on_the_results": {"notes": ["Within 1.5 eV of the Fermi level the density of states, per eV and atom and averaged over about 0.1 eV, is highest (1.81) at −1.20 eV. Within 1.5 eV of the Fermi level it is lowest (0.29) at +1.20 eV.", "The remaining notes are on the crystal's structure and ground state.", "Another structure of this formula, one built by analogy with a form of Pd₅Ge, in space group C2/m, lies 59 meV per atom below the crystal."]}, "run_times": {"this_property": ["Our DFT code, r²SCAN single point with density of states (6 atoms, 720 k-points, 4,032-point k-mesh for the density of states): 52 s on 16 vCPUs (AMD EPYC)."]}}